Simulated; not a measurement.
{"formula": "Ca5B3N6", "space_group": "Im-3m", "property": "orbital make-up of the electronic states", "method": {"name": "r²SCAN, with Löwdin's projections of the states", "program": "our DFT code", "known_error": "In our tests on 61 crystals, our DFT code and VASP agreed within 0.05 eV on a centre and 1 point on a share nine times in ten, but another choice of orbitals often changes a share by 10 to 60% of itself, and typically moves a centre by 0.1 eV, or by 0.3 for an early metal's d and 0.7 for a metal's p."}, "notes": ["Our DFT code projects the states on free atoms' orbitals, made orthogonal by Löwdin's method, and our own script averages over energy, so counts and shares are approximate.", "A shell's centre is the mean energy of the middle 80% of its filled states, over all its element's atoms, and its marks are the means around their 10% and 90% points. Its count includes its share of the bonds, so a formally empty shell has one too.", "What a shell has below the lowest energy that is counted, as in the 2s bands of N, O and F, is left out, so its count can be short.", "Energies are from the Fermi level, and states are counted down to −12 eV. A shell may have gaps between its marks, so its centre is a mean and needn't be a level. Weight in a distant band can pull a mark far out, and the centre too.", "Densities of states are of both spins, and are converged to about 5%, except beside narrow peaks and in dips. Those at the Fermi level are averaged over about 0.1 eV, so beside a steep edge they take in its tail.", "The rest of the states lies in shells that aren't named, such as most elements' outer s, or in no orbital, as between the atoms. Most metals' empty p shells aren't projected on, so their neighbours' counts and shares take in part of that weight.", "The empty d shell of Ca is projected on for the shares, and not for the counts.", "The d shell of Ca is wide enough to take in part of the neighbours' states, so its weight at the Fermi level can be too high."], "values": {"filled_shells": {"B 2p": {"electrons_per_atom": 1.5, "centre_eV": -6.85, "lower_mark_eV": -7.6, "upper_mark_eV": -5.9}, "N 2p": {"electrons_per_atom": 4.5, "centre_eV": -6.07, "lower_mark_eV": -7.8, "upper_mark_eV": -4.4}}, "states_at_the_fermi_level_per_eV_per_atom": 0.38, "mean_states_per_eV_per_atom_in_ranges_from_the_fermi_level": {"−1.5 to 0 eV": 0.048, "−0.3 to 0 eV": 0.17, "0 to 0.3 eV": 0.59, "0 to 1.5 eV": 0.6}, "shares_at_the_fermi_level_percent": {"Ca 3d": 55, "B 2p": 15, "N 2p": 10, "the rest": 20}, "states_at_the_fermi_level_per_eV_per_atom_of_its_element": {"Ca 3d": 0.58, "B 2p": 0.26, "N 2p": 0.091}}, "structure": {"cell": {"a": 7.343}, "sites": [["Ca", "2a", 0, 0, 0], ["Ca", "8c", 0.25, 0.25, 0.25], ["B", "6b", 0, 0.5, 0.5], ["N", "12e", 0.3174, 0, 0]], "relaxed_in": "r²SCAN", "starting_structure": "a calculated one from the Materials Project"}, "ground_state": {"method": "r²SCAN", "program": "our DFT code", "energy_above_hull_meV_per_atom": 41, "magnetic_order": "none"}, "notes_on_the_results": {"notes": ["Within 1.5 eV of the Fermi level the density of states, per eV and atom and averaged over about 0.1 eV, is highest (0.78) at +0.60 eV. It stays above half of that from +0.03 to +1.38 eV. Unaveraged, it is under 0.002, as in a gap or a very light band, from about −3.73 to −1.08 eV."]}, "run_times": {"this_property": ["Our DFT code, r²SCAN single point with density of states, 2 runs (14 atoms, 7×7×7 k-mesh, 13×13×13 k-mesh for the density of states): 8 to 9 s each on 16 vCPUs (AMD EPYC).", "Of these, the runs added for the analysis of the shells (methods run: r²SCAN) used 2.4 vCPU-minutes.", "Of these, the runs added for the analysis of the Fermi level (methods run: r²SCAN) used 2.1 vCPU-minutes.", "A calculation may also rest on runs that weren't added for it."]}}